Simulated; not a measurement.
{"formula": "Ba4B2ON4", "space_group": "Cmce", "property": "point defect", "of": {"defect": "N on B's site"}, "method": {"name": "HSE06 supercell at one k-point, with the atoms held where r²SCAN left them after a search in PBEsol, and corrected for its size", "program": "VASP 6.6.1, with our DFT code for the band gap and the permittivities, and pydefect 0.10.1 for the correction"}, "notes": ["Charges from +2 to −2 were calculated, in a supercell of 66 atoms whose images lie 10.3 Å apart. There, at one mean-value k-point, away from Γ, VASP relaxed 19 defect structures with PBEsol, and then, with r²SCAN, the best at each charge that the defect held. A relaxation stops, often at its first step in the second functional, once it is predicted to gain under 4 meV more in the first or 8 meV in the second, and that gain is counted. One that runs out of steps may have up to 50 meV left. The size correction (after Kumagai and Oba) uses a static permittivity of 16.3 to 18.0 by axis.", "The remaining notes are on the crystal's structure and ground state.", "The gap in r²SCAN is typically 20 to 30% too narrow, by our tests."], "caution": "Some of these results are doubtful; see the notes after them.", "values": {"host_band_gap_eV": 4.0, "stable_charges": [2, 0, -1, -2], "further_charges_may_be_stable": true, "transition_levels": [{"charges": "+2/0", "above_valence_band_eV": 1.74, "below_conduction_band_eV": 2.27}, {"charges": "0/-1", "above_valence_band_eV": 3.34, "below_conduction_band_eV": 0.67}, {"charges": "-1/-2", "above_valence_band_eV": 3.43, "below_conduction_band_eV": 0.57}]}, "structure": {"cell": {"a": 15.813, "b": 7.295, "c": 7.323}, "sites": [["Ba", "8d", 0.1741, 0, 0], ["Ba", "8f", 0, 0.1936, 0.3065], ["B", "8d", 0.3623, 0, 0], ["O", "4a", 0, 0, 0], ["N", "16g", 0.1342, 0.13, 0.6289]], "relaxed_in": "r²SCAN", "starting_structure": "a measured one from the Crystallography Open Database"}, "ground_state": {"method": "r²SCAN", "program": "our DFT code", "energy_above_hull_meV_per_atom": 0, "magnetic_order": "none"}, "notes_on_the_results": {"notes": ["VASP then ran HSE06 on five of the defect's structures and on the perfect cell, with the atoms held. Those are the states that were stable in r²SCAN or might become so, and the hybrid hasn't tested any other charge. The valence-band top is the perfect cell's highest level, moved by r²SCAN's step from its k-point to the true top, and the gap of 4.0 eV is HSE06's by our DFT code.", "As the Fermi level rises through the gap, the defect's charge goes from +2 to 0, then −1, then −2. (+2/0) lies 1.74 eV above the valence-band top and 2.27 eV below the conduction-band bottom. It takes more than one electron at once, but there the charge +1 lies 0.03 eV higher, so near that a negative U isn't shown. (0/−1) lies 3.34 eV above the valence-band top and 0.67 eV below the conduction-band bottom. (−1/−2) lies 3.43 eV above the valence-band top and 0.57 eV below the conduction-band bottom.", "Counting from the valence-band top, the study from r²SCAN's energies, in the same gap, has (+2/+1) at 1.70 eV; (+1/0) at 1.76 eV; (0/−1) at 3.20 eV; (−1/−2) at 3.32 eV.", "At a charge of +2, it has 2 N at 1.19 Å, where B had 2 N at 1.34 Å. At a charge of 0, it has 2 N at 1.32 Å, where B had 2 N at 1.34 Å, and lies 0.3 Å off the site. At a charge of −1, with one unpaired electron and 65% of the atoms' spin on two N, it has 2 N at 1.39 Å, where B had 2 N at 1.34 Å, and lies 0.7 Å off the site. At a charge of −2, with two unpaired electrons and 81% of the atoms' spin on two N, it has 1 N at 1.25 Å, where B had 2 N at 1.34 Å (of which 1 N is now 3.48 Å away), and lies 2.0 Å off the site.", "At a charge of +2, HSE06 leaves a force of 0.8 eV/Å, net of any in the perfect cell, on an atom, so that state might gain up to some tenths of an eV by relaxing.", "Each charge's spin was chosen at a k-point that splits degenerate levels, and in PBEsol unless another came close there, so a higher one may be the true one. At a charge of −2 it has moved so far that it is really an interstitial beside a vacancy. Only the nearest neighbours are listed, so longer bonds may be left out.", "In r²SCAN another spin lay about as low at a charge of −2. The hybrid wasn't run with that spin, so such a charge may be more stable than it seems here.", "The charge −1 is stable by only 0.05 eV, which is within this method's error, so it may not be stable at all. HSE06 often makes so wide a gap too narrow, by a few tenths of an eV or, in the widest, by over 2 eV, so levels may lie further from one edge or both than is given, and one just inside the true gap may be missed."], "on_the_method": {"known_error": "This sort of defect wasn't checked systematically, but donors' levels deeper than 0.1 eV were 0.3 eV from measured ones on average, and anion vacancies' 0.5 eV."}}, "run_times": {"this_property": ["Our DFT code, r²SCAN single point (22 atoms, 36 k-points): 8 s on 4 vCPUs (AMD EPYC).", "Our DFT code, HSE06 single point with band energies, 2 runs (22 atoms, 3×3×3 k-mesh): 55 s (bands at 1 k-point) and 2.9 min (bands at 2 k-points) on 16 vCPUs.", "Our DFT code, r²SCAN single point with band energies (22 atoms, 48 k-points, bands at 4 k-points): 15 s on 4 vCPUs (AMD EPYC).", "Our DFT code, r²SCAN DFPT Γ-point phonons, permittivity and Born charges with their ground state (22 atoms, 36 k-points, further k-points of its own for the field's response): 55 s on 16 vCPUs (AMD EPYC).", "pydefect, finite-size charge corrections, 24 runs: 2 to 3 s each on 4 vCPUs (AMD EPYC), summing to 55 s.", "Its runs, timed or not, include those on the perfect crystal, and the semilocal search for the defect's structures."]}}